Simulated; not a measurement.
{"formula": "Y3CoB7", "space_group": "Cmcm", "property": "Bader charges", "method": {"name": "r²SCAN, with Bader's analysis of the density", "program": "our DFT code", "known_error": "In our tests on over 100 crystals, our DFT code's and VASP's mean charges of an element differed by 0.01 e in the median, and by about 0.3 e at most, in perchlorates, where our DFT code's match a calculation with all the electrons."}, "notes": ["Sites are numbered by element in the order of the structure's list, and are given only where an element's atoms differ by 0.05 e or more.", "A Bader charge is not an oxidation state: in a salt it's usually smaller, and in an alloy it also counts how the atoms share the space.", "Our own script averages the atoms' charges, and gives any maximum of the density on a bond between two like atoms of a non-metal or metalloid to those atoms.", "Electrons between the atoms, as in an electride, count as an atom's unless the density has a maximum there.", "The remaining notes are on the crystal's structure and ground state.", "r²SCAN puts the magnetic metals Cr, Fe and Co too low in energy beside many of their compounds, so one that has been made can seem unstable, most of all where that element is among its competing phases.", "r²SCAN can give a metal moments that are too large, or that the real one lacks, and can choose the wrong order."], "structure": {"cell": {"a": 3.41, "b": 15.74, "c": 9.336}, "sites": [["Y", "4c", 0, 0.2438, 0.25], ["Y", "8f", 0, 0.1053, 0.5609], ["Co", "4c", 0, 0.0545, 0.25], ["B", "4c", 0, 0.4611, 0.25], ["B", "8f", 0, 0.2724, 0.5332], ["B", "8f", 0, 0.3705, 0.6531], ["B", "8f", 0, 0.4782, 0.5981]], "relaxed_in": "r²SCAN", "starting_structure": "a calculated one from the Alexandria database"}, "values": {"mean_charges_e": {"Y": 1.62, "Co": 0.23, "B": -0.73}, "charges_of_unlike_sites_e": {"B1": -0.97, "B2": -0.91, "B3": -0.56, "B4": -0.59}, "mean_basin_volumes_Å3": {"Y": 13.7, "Co": 10.6, "B": 10.5}}, "ground_state": {"method": "r²SCAN", "program": "our DFT code", "energy_above_hull_meV_per_atom": 44, "magnetic_order": "antiferromagnetic"}, "run_times": {"this_property": ["Our DFT code, r²SCAN single point with Bader charges, 2 runs (22 atoms, 432 k-points, spin-polarised): 1.9 to 5.6 min each on 16 vCPUs (AMD EPYC)."]}}